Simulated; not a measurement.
{"formula": "LaCo5Ga7", "space_group": "Imm2", "property": "electric field gradients and quadrupole couplings", "method": {"name": "r²SCAN", "program": "dft", "known_error": "In our tests on 74 crystals, none a known magnet or with a U, 83 quadrupole couplings lay typically 10% from the measured ones, but small ones can be far off, and in four salts with nearly degenerate d orbitals Fe's Mössbauer splittings were mostly 1.6 to 3 times too large."}, "notes": ["The gradients are for atoms at rest. Vzz is the tensor's principal value of largest size. A coupling is the size of eQVzz/h, for the isotope's tabulated quadrupole moment Q (Stone, IAEA, INDC(NDS)-0833, 2021). A site's number counts its element's sites in the structure's order.", "The gradients are those of the magnetic state, whose order, uneven filling of the orbitals or slight distortion can give a site a gradient or an asymmetry that the structure's symmetry forbids. Where it makes a site's atoms differ, the largest is given. An NQR line leaves out the hyperfine field of that order, which would split it.", "The remaining notes are on the crystal's structure and ground state.", "r²SCAN puts the magnetic metals Cr, Fe and Co too low in energy beside many of their compounds, so one that has been made can seem unstable, most of all where that element is among its competing phases.", "r²SCAN can give a metal moments that are too large, or that the real one lacks, and can choose the wrong order."], "caution": "Some of these results are doubtful; see the notes after them.", "values": {"sites": {"La": {"Vzz_1e21_V_per_m2": 7.31, "asymmetry": 0.36, "isotope": "139La", "quadrupole_coupling_size_MHz": 36.4, "highest_NQR_line_MHz": 7.7}, "Co1": {"Vzz_1e21_V_per_m2": -3.24, "asymmetry": 0.5, "isotope": "59Co", "quadrupole_coupling_size_MHz": 32.9, "highest_NQR_line_MHz": 6.88}, "Co2": {"Vzz_1e21_V_per_m2": -2.11, "asymmetry": 0.89, "isotope": "59Co", "quadrupole_coupling_size_MHz": 21.4, "highest_NQR_line_MHz": 4.2}, "Ga1": {"Vzz_1e21_V_per_m2": 6.35, "asymmetry": 0.01, "Vzz_axis": "along a", "isotope": "69Ga", "quadrupole_coupling_size_MHz": 26.2, "highest_NQR_line_MHz": 13.1}, "Ga2": {"Vzz_1e21_V_per_m2": 3.15, "asymmetry": 0.19, "Vzz_axis": "along a", "isotope": "69Ga", "quadrupole_coupling_size_MHz": 13.0, "highest_NQR_line_MHz": 6.54}, "Ga3": {"Vzz_1e21_V_per_m2": 8.07, "asymmetry": 0.43, "Vzz_axis": "along c", "isotope": "69Ga", "quadrupole_coupling_size_MHz": 33.3, "highest_NQR_line_MHz": 17.2}, "Ga4": {"Vzz_1e21_V_per_m2": 7.87, "asymmetry": 0.74, "Vzz_axis": "at 78° to its shortest bond (to Co)", "isotope": "69Ga", "quadrupole_coupling_size_MHz": 32.5, "highest_NQR_line_MHz": 17.7}, "Ga5": {"Vzz_1e21_V_per_m2": 7.7, "asymmetry": 0.36, "Vzz_axis": "along a", "isotope": "69Ga", "quadrupole_coupling_size_MHz": 31.8, "highest_NQR_line_MHz": 16.2}}}, "structure": {"cell": {"a": 4.998, "b": 8.73, "c": 8.719}, "sites": [["La", "2a", 0, 0, 0], ["Co", "2b", 0, 0.5, 0.2695], ["Co", "8e", 0.2454, 0.2488, 0.7534], ["Ga", "2a", 0, 0, 0.3517], ["Ga", "2a", 0, 0, 0.6581], ["Ga", "2b", 0, 0.5, 0.7403], ["Ga", "4d", 0, 0.2801, 0.4966], ["Ga", "4d", 0, 0.3498, 0.0125]], "relaxed_in": "r²SCAN", "starting_structure": "a calculated one from the Alexandria database"}, "ground_state": {"method": "r²SCAN", "program": "dft", "energy_above_hull_meV_per_atom": 63, "magnetic_order": "ferromagnetic"}, "notes_on_the_results": {"notes": ["By Löwdin's projections, Ga3's p orbital along the axis of Vzz holds 0.65 electrons, and the two across it 0.83 each on average; Ga4's p orbital along the axis of Vzz holds 0.67 electrons, and the two across it 0.85 each on average; Ga5's p orbital along the axis of Vzz holds 0.63 electrons, and the two across it 0.84 each on average. These counts move charge from anions to cations, so they compare only between sites with like neighbours, and to about 0.03 electron. In our tests such counts followed large changes of a gradient, but not always those of about 10%.", "At La, Co1 and Co2, a coarser mesh of k-points may change the gradient by up to a quarter, or by 0.04 × 10²¹ V/m² where it is small.", "Where the asymmetry is near 1, Vzz's sign and axis say little."]}, "run_times": {"this_property": ["r²SCAN single point with electric field gradients, 2 runs (13 atoms, spin-polarised): 3.1 min (500 k-points) and 4.6 min (1,215 k-points) on 16 vCPUs (Intel Xeon).", "r²SCAN single point (13 atoms, 576 k-points, spin-polarised): 3.6 min on 16 vCPUs (Intel Xeon).", "Together these used 3.0 vCPU-hours."]}}